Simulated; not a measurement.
{"formula": "Cs2GdYTe4", "space_group": "P-3m1", "property": "band gap", "method": {"name": "HSE06, without phonons or spin–orbit coupling, but for the values that name the coupling", "program": "dft", "known_error": "In our tests on 150 semiconductors to which it gave 1 to 4 eV, HSE06 missed the measured gap by 0.3 eV on average, and was up to about 1 eV too narrow in ionic ones."}, "notes": ["Whether the gap is direct is judged in the zone of the magnetic cell, which is twice as large as the crystal's primitive cell and folds its bands.", "That is with the moments along c, and is only an estimate, since a magnet's band edges may be other states in the two methods.", "The remaining notes are on the crystal's structure and ground state.", "r²SCAN+rVV10 can choose the wrong magnetic order, or give one to a crystal that really has none."], "structure": {"cell": {"a": 4.519, "c": 17.697}, "sites": [["Cs", "2d", "1/3", "2/3", 0.2508], ["Gd", "1a", 0, 0, 0], ["Y", "1b", 0, 0, 0.5], ["Te", "2d", "1/3", "2/3", 0.5956], ["Te", "2d", "1/3", "2/3", 0.9029]], "relaxed_in": "r²SCAN+rVV10", "starting_structure": "a calculated one from the Open Quantum Materials Database"}, "values": {"band_gap_eV": 1.98, "gap_type": "direct", "least_direct_gap_eV": 1.98, "band_gap_with_spin_orbit_eV": 1.71}, "ground_state": {"method": "r²SCAN+rVV10", "program": "dft", "energy_above_hull_meV_per_atom": 0, "band_gap_eV": 1.62, "band_gap_with_spin_orbit_eV": 1.35, "magnetic_order": "antiferromagnetic"}, "notes_on_the_results": {"notes": ["The gap with spin–orbit coupling is HSE06's, less the 0.27 eV that the coupling takes from the gap in r²SCAN+rVV10 on this structure."]}, "run_times": {"this_property": ["HSE06 single point with band energies (16 atoms, 18 k-points, bands at 8 k-points, spin-polarised): 1.9 min on 32 vCPUs (Intel Xeon).", "PBEsol+U single point (16 atoms, 6 k-points, spin-polarised): 16 s on 4 vCPUs (Intel Xeon).", "HSE06 single point (16 atoms, 18 k-points, spin-polarised): 40 s on 32 vCPUs (Intel Xeon).", "Together these used 84 vCPU-minutes."]}}